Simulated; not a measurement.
{"conductor": "CuAl2 (θ phase)", "boundary": "(101)[010] symmetric tilt boundary", "disorientation_deg": 77, "guest": "S in place of Cu", "series": ["The resistance that guests add to the (101)[010] symmetric tilt boundary of CuAl2 (θ phase)", "The resistance that S adds to conductors' grain boundaries"], "method": "Landauer transmission at zero bias between two semi-infinite perfect crystals, from plane-wave PAW DFT in our DFT code, in r²SCAN, PBEsol and LAK (the meta-GGA of Lebeda, Aschebrock and Kümmel), all on one structure. The junction's potential comes from a slab of 81 atoms, with about 15 Å or more of each crystal, k-points that span 38 Å or more, a Gaussian smearing of 0.1 eV and no search for lower electronic states. Each crystal's potential comes from a bulk run of its own. The plane waves fade out smoothly around 450 eV in r²SCAN, 360 eV in PBEsol and 570 eV in LAK. The conductance per area, G, is averaged over the electrons' energies at 300 K, with the atoms at rest, and is summed over 1,470 inequivalent k-points in r²SCAN, which the program refined. With G₁ and G₂ the perfect crystals' ballistic conductances, the specific resistance is 1/G − (1/G₁ + 1/G₂)/2, a formula that takes the arriving electrons' directions to be randomised. 1 fΩ m² is 10⁻¹⁵ Ω m². Those sizes and methods are of the cell with 4.34 guests per nm². The clean boundary has the same cutoffs, in its own repeat.", "structure_found_by": "The clean boundary is flat, ordered and at 0 K. 2,770 trials on interatomic potentials, ranked by the learned potential PET-MAD, proposed its forms, at the crystal's own composition. r²SCAN relaxed the best in a periodic bicrystal, whose boundaries are about 13 Å apart, and this is the lowest that ended soundly, or the simplest that ties with it. It was then set between two perfect crystals at r²SCAN's lattice, which were held at the offset of that bicrystal's grains, and r²SCAN relaxed the 21 Å between them again, in a slab with about 7 Å or more of each. At 1.08 guests per nm², a learned potential proposed the guest's sites, r²SCAN relaxed 7 of them, and the lowest sound one was taken. Each denser cell starts from that site in a smaller repeat, with no new search, so it needn't be the lowest form at its coverage, and whether it would form wasn't calculated. Every cell was relaxed as a bicrystal with guests at one of its two boundaries, whose grains could part and slide, and then between perfect crystals as the clean one was. The guests are an ordered array, and not a random one. The dilute guest had no moment over 0.1 μB, so no cell has spin.", "tests": "On 15 ordered grain boundaries in 11 conductors, 25 Å of each crystal in the slab changed the resistance by at most 0.5%. Relaxing a region about 10 Å thicker around each of those boundaries changed its resistance by at most 2%. As a second code, SIESTA with TBtrans repeated 200 of our smaller ordered boundaries in PBEsol, on the same structures and by the same formula. Of those, 95 had a guest, and 183 were drawn at random. It gave no result on 2 more. Our DFT code's whole resistance differed from SIESTA's by a median 1.3%, and by at most 20%. In seven null tests, in which the guest was the host's own atom in a shaken supercell, the resistance came within 1.5% of the clean boundary's, and our margin for a real change is twice that. Without the refined run, what the guests add in the main method moved by a median 0.2% of the clean boundary's resistance, and by at most 3%, in 51 cells of 19 cases. A null test at copper's coherent twin was then 3.6% off, so without that run the margin is 7% at a boundary that reflects under a tenth.", "lab_check": "We found no usable measurement of what a known amount of an impurity adds to a boundary's resistance. On elemental metals' clean boundaries this method missed its lab check, as in earlier studies, since real polycrystals resisted up to several times as much.", "the_dilute_site": {"about": "In r²SCAN, PBEsol and RPBE, on r²SCAN's structures, scaled to each method's lattice, at a fixed length and at 0 K. A negative energy favours the boundary over the guest's lowest such site in the bulk. In 20 tests, twice the area moved such an energy by about 0.04 eV on average (3 to 6% of the mean size), and by 0.2 eV at most. The lab check above isn't of these energies.", "sort": "in place of Cu", "distance_from_the_boundary's_plane_A": 1.71}, "by_coverage": [{"guests_per_nm2": 1.08, "guests'_spacing_along_their_rows_and_between_those_A": [9.8, 9.5], "doubts": ["Some of these results are doubtful; see the notes after them."], "results": {"r²SCAN": {"specific_resistance_fOhm_m2": 0.797, "conductance_per_fOhm_m2": 0.5493, "perfect_crystal's_ballistic_conductance_per_fOhm_m2": 0.977, "percent_of_channels_reflected": 43.8, "program's_estimate_of_the_k_sum's_error_in_the_conductance_percent": 0.8}, "PBEsol": {"specific_resistance_fOhm_m2": 0.744, "conductance_per_fOhm_m2": 0.5773, "perfect_crystal's_ballistic_conductance_per_fOhm_m2": 1.01, "percent_of_channels_reflected": 43.0, "program's_estimate_of_the_k_sum's_error_in_the_conductance_percent": 0.8}, "LAK": {"specific_resistance_fOhm_m2": 0.822, "conductance_per_fOhm_m2": 0.5357, "perfect_crystal's_ballistic_conductance_per_fOhm_m2": 0.957, "percent_of_channels_reflected": 44.0, "program's_estimate_of_the_k_sum's_error_in_the_conductance_percent": 0.8}}, "clean_boundary's_specific_resistance_fOhm_m2": {"r²SCAN": 0.669, "PBEsol": 0.637, "LAK": 0.677}, "added_resistance_fOhm_m2": {"r²SCAN": 0.129, "PBEsol": 0.107, "LAK": 0.145}, "added_as_percent_of_the_clean": {"r²SCAN": 19, "PBEsol": 17, "LAK": 21}, "agreement": "All 3 methods with a value have it raise the resistance, by 17% to 21%.", "in_r²SCAN": {"guest's_neighbours_within_1.25_times_its_shortest_bonds_A": {"Al": [2.29, 2.32, 2.41, 2.42], "Cu": [2.87]}, "widening_over_the_clean_boundary_A": 0.12, "grains'_slide_from_the_start_A": 0.03, "largest_change_in_a_distance_under_3.5_A_from_the_start_A": 0.04, "guest's_Bader_charge_e": "left out, as the program doubted its basins"}, "notes_on_the_results": {"doubts": ["In r²SCAN and PBEsol and LAK this cell or the clean one lacks the second, refined self-consistent run, so their difference is less sure."]}}, {"guests_per_nm2": 4.34, "guests'_spacing_along_their_rows_and_between_those_A": [4.9, 4.7], "doubts": ["Some of these results are doubtful; see the notes after them."], "results": {"r²SCAN": {"specific_resistance_fOhm_m2": 1.62, "conductance_per_fOhm_m2": 0.3789, "perfect_crystal's_ballistic_conductance_per_fOhm_m2": 0.978, "percent_of_channels_reflected": 61.2, "program's_estimate_of_the_k_sum's_error_in_the_conductance_percent": 0.7}, "PBEsol": {"specific_resistance_fOhm_m2": 1.42, "conductance_per_fOhm_m2": 0.4145, "perfect_crystal's_ballistic_conductance_per_fOhm_m2": 1.01, "percent_of_channels_reflected": 59.0, "program's_estimate_of_the_k_sum's_error_in_the_conductance_percent": 0.8}, "LAK": {"specific_resistance_fOhm_m2": 1.71, "conductance_per_fOhm_m2": 0.3631, "perfect_crystal's_ballistic_conductance_per_fOhm_m2": 0.957, "percent_of_channels_reflected": 62.1, "program's_estimate_of_the_k_sum's_error_in_the_conductance_percent": 0.7}}, "clean_boundary's_specific_resistance_fOhm_m2": {"r²SCAN": 0.669, "PBEsol": 0.637, "LAK": 0.677}, "added_resistance_fOhm_m2": {"r²SCAN": 0.948, "PBEsol": 0.787, "LAK": 1.03}, "added_as_percent_of_the_clean": {"r²SCAN": 142, "PBEsol": 123, "LAK": 153}, "agreement": "All 3 methods with a value have it raise the resistance, by 123% to 153%.", "in_r²SCAN": {"guest's_neighbours_within_1.25_times_its_shortest_bonds_A": {"Al": [2.28, 2.31, 2.35]}, "widening_over_the_clean_boundary_A": 0.74, "grains'_slide_from_the_start_A": 1.53, "largest_change_in_a_distance_under_3.5_A_from_the_start_A": 1.7, "guest's_Bader_charge_e": -1.74}, "notes_on_the_results": {"doubts": ["From its start at the searched site the grains slid by 1.5 Å, and neighbours' distances changed by up to 1.7 Å. So the boundary has changed its form, and the added resistance includes that.", "In r²SCAN and PBEsol and LAK this cell or the clean one lacks the second, refined self-consistent run, so their difference is less sure."]}}], "the_boundary": {"about": "In r²SCAN, for the clean boundary in the periodic bicrystal. A bond joins unlike atoms within 3.2 Å. An atom is disturbed if its neighbours lie, as a root mean square, over a tenth of the shortest bond from their places in either grain. So small an energy is sensitive to the k-points. ", "lattice_constants_A": [6.001, 6.001, 4.8], "energy_J_m2": 0.232, "excess_volume_A3_per_A2": 0.16, "repeat's_area_A2": 23.1, "the_boundary's_plane_is": "a mirror", "disturbed_atoms_per_nm2": 13.0, "net_bonds_missing_per_nm2": 0.0, "shortest_distances_A": {"bicrystal": {"Al–Al": 2.66, "Al–Cu": 2.4, "Cu–Cu": 2.41}, "bulk": {"Al–Al": 2.7, "Al–Cu": 2.56, "Cu–Cu": 2.4}}}, "structure_at_4.34_guests_per_nm2": {"guest's_place_among_the_atoms_between_counted_from_0": 12, "repeat_in_the_plane_A": [[3.0007, 3.8423, 0.0], [-3.0007, 3.8423, 0.0]], "lower_crystal": {"fills_the_heights_below_A": 2.839, "vectors_A": [[3.0007, 3.8423, 0.0], [-3.0007, 3.8423, 0.0], [0.0, 2.9978, 3.7484]], "atoms_A": [["Cu", 2.879, 5.446, 3.776], ["Cu", 2.879, 6.945, 5.65], ["Al", 6.836, 3.95, 3.436], ["Al", 1.924, 4.599, 5.991], ["Al", 3.835, 3.1, 4.116], ["Al", 4.924, 5.449, 5.31]]}, "atoms_between_A": [["Al", 0.841, 3.946, 3.424], ["Cu", -0.12, 1.597, 3.769], ["Al", -2.155, 3.104, 4.109], ["Al", -1.064, 5.437, 5.288], ["Cu", -0.098, 3.096, 5.625], ["Al", 1.947, 4.582, 5.972], ["Al", -2.127, 3.076, 7.156], ["Cu", -0.099, 4.597, 7.498], ["Al", 0.875, 2.274, 7.829], ["Al", 1.956, 4.631, 8.953], ["Cu", -0.085, 6.178, 9.372], ["Al", -1.266, 4.005, 9.657], ["S", -0.217, 3.151, 11.575], ["Al", 2.01, 2.529, 11.583], ["Al", -0.577, 1.196, 12.696], ["Al", 0.49, 6.676, 13.817], ["Cu", -1.509, 5.254, 14.008], ["Al", 0.533, 3.717, 14.404], ["Al", -0.516, 1.368, 15.593], ["Cu", -1.514, 3.705, 15.896], ["Al", -0.592, 6.037, 16.271], ["Al", 0.511, 3.667, 17.445], ["Cu", -1.543, 2.187, 17.763], ["Al", 0.495, 0.679, 18.137], ["Al", -0.602, 6.03, 19.298], ["Cu", 1.43, 4.531, 19.638], ["Al", -0.613, 3.036, 19.984], ["Al", 0.469, 0.691, 21.168], ["Cu", 1.428, 3.038, 21.514], ["Al", 0.47, 5.386, 21.85], ["Al", -0.622, 3.05, 23.039], ["Cu", -1.585, 5.387, 23.38], ["Al", 2.367, 3.896, 23.723]], "upper_crystal": {"fills_the_heights_above_A": 24.314, "vectors_A": [[-3.0007, -3.8423, 0.0], [3.0007, -3.8423, 0.0], [0.0, -2.9978, 3.7484]], "atoms_A": [["Cu", 7.412, 3.052, 21.503], ["Cu", 7.412, 1.553, 23.377], ["Al", 3.456, 4.548, 21.163], ["Al", 8.368, 3.899, 23.717], ["Al", 6.456, 5.398, 21.843], ["Al", 5.367, 3.049, 23.037]]}}, "run_times": ["r²SCAN relaxation between two leads, in our DFT code (57 atoms): 10 s on one H200.", "r²SCAN relaxation of a bicrystal and its third vector, in our DFT code (168 atoms): 79 s on 32 vCPUs (AMD EPYC).", "r²SCAN relaxation of a bicrystal and its third vector, in our DFT code (168 atoms): 11 s on one H200.", "r²SCAN relaxation between two leads, in our DFT code, 2 runs (57 to 228 atoms): 151 to 274 s each on 32 vCPUs (AMD EPYC, Intel Xeon).", "r²SCAN transmission in our DFT code (324 atoms): 324 s on one H100.", "PBEsol transmission in our DFT code (324 atoms): 287 s on one H100.", "LAK transmission in our DFT code (324 atoms): 436 s on one H100.", "r²SCAN transmission in our DFT code, 2 runs (81 atoms): 820 to 1,292 s each on 32 vCPUs (Intel Xeon).", "PBEsol transmission in our DFT code, 2 runs (81 atoms): 511 to 2,052 s each on 32 vCPUs (AMD EPYC, Intel Xeon).", "LAK transmission in our DFT code, 2 runs (81 atoms): 1,171 to 2,378 s each on 32 vCPUs (AMD EPYC, Intel Xeon).", "r²SCAN relaxation of a bicrystal and its third vector, in our DFT code, 2 runs (42 atoms): 17 to 77 s each on 16 vCPUs (AMD EPYC)."]}